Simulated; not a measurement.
{"series": "CCHCH2O* → CCHCHO* + H*, on the clean faces of conductors", "what_changes": "the face", "about": "These values are gathered from the members' own records, and the series may have further members that aren't given here. A pair of members is compared in the methods that have both. The methods disagree on it if two put it in opposite orders, each by more than any stated margin, and it's otherwise too close to tell if one is within that margin. Signs are counted likewise. A percentage is null where the mean size is within the margin. Agreement between methods doesn't show that they're right.", "quantities": [{"quantity": "the reaction's energy, in eV", "methods_and_checks": ["Plane-wave PAW DFT. rev-vdW-DF2 made the structures and vibrations, from starts that learned potentials proposed, and r²SCAN+rVV10, optB88-vdW and RPBE are single points on those structures. optB88-vdW is close kin to rev-vdW-DF2, so their agreement shows little, and RPBE has no dispersion, so it binds large fragments too weakly. A star marks what is adsorbed. Each fragment is alone in its cell on a clean face, where a film that grows is crowded and rough. Energies are electronic, with no zero-point energy unless they say so. Against 9 binding energies of H, O and small molecules on Ru, Rh and Ir, derived from measurements, the mean absolute error was 0.33 eV (29% of the mean size) in rev-vdW-DF2, 0.49 (43%) in r²SCAN+rVV10, 0.33 (29%) in optB88-vdW and 0.29 (25%) in RPBE. In rev-vdW-DF2, all of them were too strong. RPBE's error is mostly that of NH₃ and two alkanes, which it binds too weakly or not at all. In rev-vdW-DF2, 7 differences between them of over 0.2 eV (0.61 on average) were 25% off, and 100% had the right sign. So rev-vdW-DF2 missed our pass mark (0.2 eV and 25%, with differences under 50% off and 85% right in sign). Trends between faces are barely tested. No measured case had a halogen, a precursor or a large ligand, or was on Mo or a compound."], "members": [{"member": "Co(0001)", "rev-vdW-DF2": -0.23, "r²SCAN+rVV10": 0.03, "optB88-vdW": -0.22, "RPBE": -0.32}, {"member": "Pt(111)", "rev-vdW-DF2": -0.59, "r²SCAN+rVV10": -0.69, "optB88-vdW": -0.53, "RPBE": -0.52}], "agreement": {"margin": 0.05, "all methods but RPBE": {"on_each_member's_sign": {"agree": 1, "disagree": 0, "too_close_to_tell": 1}, "on_each_pair's_order": {"agree": 1, "disagree": 0}}, "all methods": {"on_each_member's_sign": {"agree": 1, "disagree": 0, "too_close_to_tell": 1}, "on_each_pair's_order": {"agree": 1, "disagree": 0}}, "r²SCAN+rVV10 against rev-vdW-DF2": {"on_each_member's_sign": {"agree": 1, "disagree": 0, "too_close_to_tell": 1}, "on_each_pair's_order": {"agree": 1, "disagree": 0}, "mean_difference": 0.08, "mean_absolute_difference_as_percent_of_the_mean_size": 43.9, "mean_absolute_difference_in_changes_between_members_as_percent_of_their_mean_size": 100.0}, "optB88-vdW against rev-vdW-DF2": {"on_each_member's_sign": {"agree": 2, "disagree": 0}, "on_each_pair's_order": {"agree": 1, "disagree": 0}, "mean_difference": 0.035, "mean_absolute_difference_as_percent_of_the_mean_size": 8.5, "mean_absolute_difference_in_changes_between_members_as_percent_of_their_mean_size": 13.9}, "RPBE against rev-vdW-DF2": {"on_each_member's_sign": {"agree": 2, "disagree": 0}, "on_each_pair's_order": {"agree": 1, "disagree": 0}, "mean_difference": -0.01, "mean_absolute_difference_as_percent_of_the_mean_size": 19.5, "mean_absolute_difference_in_changes_between_members_as_percent_of_their_mean_size": 44.4}}}, {"quantity": "the barrier, as the rise from the reactants to the highest of them, the top and the products, in eV", "methods_and_checks": ["Plane-wave PAW DFT. rev-vdW-DF2 made the structures and vibrations, from starts that learned potentials proposed, and r²SCAN+rVV10, optB88-vdW and RPBE are single points on those structures. optB88-vdW is close kin to rev-vdW-DF2, so their agreement shows little, and RPBE has no dispersion, so it binds large fragments too weakly. A star marks what is adsorbed. Each fragment is alone in its cell on a clean face, where a film that grows is crowded and rough. Energies are electronic, with no zero-point energy unless they say so. Against 15 barriers of small molecules on Ru, Rh, Ir and NiAl, derived from measurements (three are those of functionals that match molecular beams, one of them RPBE), the mean absolute error was 0.41 eV (46% of the mean size) in rev-vdW-DF2, 0.50 (55%) in r²SCAN+rVV10, 0.35 (39%) in optB88-vdW and 0.16 (18%) in RPBE. On average rev-vdW-DF2 put the 7 from the gas 0.56 eV (77%) too low, the 5 splittings on the surface 0.29 eV (31%) too low and the 3 recombinations 0.28 eV (22%) too high. In rev-vdW-DF2, 29 differences between them of over 0.2 eV (0.87 on average) were 58% off, and 86% had the right sign. So rev-vdW-DF2 missed our pass mark (0.2 eV and 25%, with differences under 50% off and 85% right in sign). RPBE met it. Trends between faces are barely tested. No measured case had a halogen, a precursor or a large ligand, or was on Mo or a silicide."], "members": [{"member": "Co(0001)", "rev-vdW-DF2": 0.74, "r²SCAN+rVV10": 0.86, "optB88-vdW": 0.84, "RPBE": 0.89}, {"member": "Pt(111)", "rev-vdW-DF2": 0.46, "r²SCAN+rVV10": 0.46, "optB88-vdW": 0.5, "RPBE": 0.56}], "agreement": {"margin": 0.05, "all methods but RPBE": {"on_each_member's_sign": {"agree": 2, "disagree": 0}, "on_each_pair's_order": {"agree": 1, "disagree": 0}}, "all methods": {"on_each_member's_sign": {"agree": 2, "disagree": 0}, "on_each_pair's_order": {"agree": 1, "disagree": 0}}, "r²SCAN+rVV10 against rev-vdW-DF2": {"on_each_member's_sign": {"agree": 2, "disagree": 0}, "on_each_pair's_order": {"agree": 1, "disagree": 0}, "mean_difference": 0.06, "mean_absolute_difference_as_percent_of_the_mean_size": 10.0, "mean_absolute_difference_in_changes_between_members_as_percent_of_their_mean_size": 42.9}, "optB88-vdW against rev-vdW-DF2": {"on_each_member's_sign": {"agree": 2, "disagree": 0}, "on_each_pair's_order": {"agree": 1, "disagree": 0}, "mean_difference": 0.07, "mean_absolute_difference_as_percent_of_the_mean_size": 11.7, "mean_absolute_difference_in_changes_between_members_as_percent_of_their_mean_size": 21.4}, "RPBE against rev-vdW-DF2": {"on_each_member's_sign": {"agree": 2, "disagree": 0}, "on_each_pair's_order": {"agree": 1, "disagree": 0}, "mean_difference": 0.125, "mean_absolute_difference_as_percent_of_the_mean_size": 20.8, "mean_absolute_difference_in_changes_between_members_as_percent_of_their_mean_size": 17.9}}}]}